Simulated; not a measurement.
{"formula": "InSbTe2", "space_group": "R3m", "property": "Seebeck coefficient against doping and temperature", "of": {"carriers": "holes"}, "method": {"name": "Boltzmann equation at a constant relaxation time, on r²SCAN's bands with spin–orbit coupling and without rVV10", "program": "The DFT code and BoltzTraP2 26.3.1", "known_error": "In our tests on six undoped semimetals at 300 K, it had the wrong sign in four, and missed the measured coefficients by 9 to 177 μV/K. In later tests with the DFT code on ScAs and WSi₂, whose bands overlap by over 1 eV, it had the right signs, and missed their small coefficients by up to 7 μV/K. Our only test on a doped crystal whose bands overlap by over 0.1 eV in r²SCAN was Cu₃SbSe₄, which is really a semiconductor, and there it missed measured coefficients by up to 340 μV/K. Our checks add no k-points between the lines that a note describes, so a value can occasionally be off by several times what they show, above all where many bands cross near an edge, as in a supercell."}, "notes": ["Each mass is that of one parabolic band with as many holes and the same conductivity or Seebeck coefficient. Those are of the holes alone, and count the undoped crystal's own among them.", "The values without an axis are for grains of all orientations side by side.", "While one sign of carrier conducts, the coefficient depends on how the relaxation time changes with energy, and not on its length. The second set of values has scattering in proportion to the density of states, which in doped crystals missed measurements by more, nearly always falling short, and sometimes had the wrong sign. Among undoped semimetals it had the measured sign in CoSi, NbP, NbAs, TaAs and ScAs, but on r²SCAN's bands not in Fe₂VAl.", "Doping only moves the Fermi level in the static crystal's bands, which is crude at 10²¹ per cm³. Phonon drag and polarons are left out, and whether the crystal can be so doped or so heated isn't calculated."], "caution": "Some of these results are doubtful; see the notes after them.", "values": {"net_doping_per_cm3": [1e+18, 1e+19, 1e+20, 1e+21], "seebeck_coefficient_microvolt_per_K": {"300 K": [15, 21, 57, 28], "600 K": [14, 21, 70, 57], "900 K": [1, 6, 51, 84]}, "seebeck_coefficient_with_scattering_by_density_of_states_microvolt_per_K": {"300 K": [-7, -3, 27, -2], "600 K": [-1, 1, 20, 4], "900 K": [-1, 0, 12, 11]}, "seebeck_coefficient_by_axis_microvolt_per_K": {"a": {"300 K": [31, 37, 64, 25], "600 K": [39, 45, 83, 52], "900 K": [28, 33, 71, 77]}, "c": {"300 K": [-11, -5, 43, 32], "600 K": [-25, -19, 43, 67], "900 K": [-39, -34, 17, 97]}}, "conductivity_over_relaxation_time_1e18_per_ohm_m_s": {"300 K": [14, 15, 20, 100], "600 K": [21, 21, 25, 99], "900 K": [30, 30, 32, 95]}, "conductivity_over_relaxation_time_by_axis_1e18_per_ohm_m_s": {"a": {"300 K": [13, 14, 21, 100], "600 K": [19, 19, 24, 98], "900 K": [27, 27, 31, 93]}, "c": {"300 K": [17, 16, 19, 100], "600 K": [24, 24, 25, 100], "900 K": [36, 36, 35, 100]}}, "undoped_seebeck_coefficient_microvolt_per_K": {"300 K": 14, "600 K": 13, "900 K": 1}, "undoped_seebeck_coefficient_with_scattering_by_density_of_states_microvolt_per_K": {"300 K": -7, "600 K": -2, "900 K": -1}, "undoped_seebeck_coefficient_by_axis_microvolt_per_K": {"a": {"300 K": 30, "600 K": 39, "900 K": 27}, "c": {"300 K": -12, "600 K": -26, "900 K": -40}}, "undoped_conductivity_over_relaxation_time_1e18_per_ohm_m_s": {"300 K": 14, "600 K": 21, "900 K": 30}, "undoped_conductivity_over_relaxation_time_by_axis_1e18_per_ohm_m_s": {"a": {"300 K": 13, "600 K": 19, "900 K": 27}, "c": {"300 K": 17, "600 K": 24, "900 K": 36}}, "undoped_carriers_of_each_sign_per_cm3": {"300 K": 4.8e+19, "600 K": 7.3e+19, "900 K": 1.2e+20}, "fermi_level_below_the_valence_band_top_eV": {"300 K": [0.14, 0.15, 0.21, 0.47], "600 K": [0.14, 0.15, 0.2, 0.46], "900 K": [0.14, 0.14, 0.18, 0.44]}, "conductivity_mass_in_electron_masses": {"300 K": [0.17, 0.17, 0.18, 0.28], "600 K": [0.19, 0.19, 0.2, 0.28], "900 K": [0.21, 0.21, 0.22, 0.3]}, "seebeck_mass_in_electron_masses": {"300 K": [0.57, 0.59, 0.7, 0.92], "600 K": [0.67, 0.67, 0.73, 0.97], "900 K": [0.77, 0.77, 0.8, 1.0]}, "highest_power_factor_over_relaxation_time_1e10_W_per_m_K2_s": {"300 K": 11, "600 K": 34, "900 K": 67}, "doping_at_that_power_factor_per_cm3": {"300 K": 3e+20, "600 K": 5e+20, "900 K": 1e+21}, "seebeck_coefficient_at_that_power_factor_microvolt_per_K": {"300 K": 54, "600 K": 75, "900 K": 84}, "overlap_of_these_bands_eV": 0.24}, "structure": {"cell": {"a": 4.329, "c": 24.197}, "sites": [["In", "3a", 0, 0, 0], ["Sb", "3a", 0, 0, 0.1735], ["Te", "3a", 0, 0, 0.5848], ["Te", "3a", 0, 0, 0.7681]], "relaxed_in": "r²SCAN+rVV10", "starting_structure": "a calculated one from the Alexandria database"}, "ground_state": {"method": "r²SCAN+rVV10", "program": "dft", "energy_above_hull_meV_per_atom": 135, "magnetic_order": "none"}, "notes_on_the_results": {"notes": ["The undoped crystal's own electrons and holes change the coefficient by 10 μV/K or more up to 10²⁰ per cm³ at 300 K, up to 10²⁰ at 600 K and up to 10²⁰ at 900 K, and the second set's often at heavier doping and lower temperature too. Those values hang on the overlap, and on giving electrons and holes the same relaxation time. r²SCAN can close a real gap. HSE06 gives these bands no gap.", "The bands have an overlap of 0.24 eV, against an overlap of 0.26 eV without spin–orbit coupling. A narrow gap or an overlap can change much with the method, and these results with it.", "Within 0.3 eV of their top, the valence bands have maxima at a point near k = (0.01, 0.02, 0.02) (one valley, in one spin–orbit branch), at a point near k = (0, 0.16, 1.09) (6 valleys, in one spin–orbit branch, 0.10 eV lower), at a point near k = (0, 0.15, 1.1) (6 valleys, in one spin–orbit branch, 0.14 eV lower) and at a point near k = (0.42, 0.17, 0.5) (6 valleys, in one spin–orbit branch, 0.25 eV lower). Here k is in the reciprocal axes of the conventional cell. Valleys with a barrier of under 15 meV between them count as one. Where the coupling parts the spins, a valley that is named for a point may lie beside it. Where two bands cross, the interpolation can make the crossing look like a valley.", "The sums count the calculated bands' states within 1.2 eV of the band edges, with BoltzTraP2's limit on the Fermi function's argument (fd._FD_XMAX) set to 60. For the second set, our script finds the mean squared velocity at each energy in bins of 0.005 meV, on up to eight randomly shifted k-meshes.", "BoltzTraP2 interpolated the bands from 4,042 k-points that symmetry leaves distinct, and misses further points near the edges by about 1 meV. The crystal's lattice planes lie up to 8.1 Å apart, so each k-point near a band edge was put on a line of 16 across the zone, at right angles to those planes. As a check, the sums were repeated with lines of half as many, and with a Fourier series that is smoother from one line to the next, and on a coarser mesh of the interpolated bands, each time with other random shifts. That changes the given tables of Seebeck coefficients and conductivities by 2% or less, with a coefficient's size taken as at least 86 μV/K and at most 500.", "If the real crystal has a gap, even HSE06 may leave it too narrow or closed, since the structure was relaxed without one, which can move the bonds that set it.", "The undoped values hang on the overlap, and the coefficient above all on the assumption that electrons and holes have the same relaxation time. At 300, 600 and 900 K the two sets disagree even in its sign, so the bands alone don't settle it.", "The highest power factor is sought among the dopings of 10¹⁷ to 10²¹ per cm³ that give the coefficient the carriers' own sign, and leave the Fermi level within 0.5 eV of the overlap. At 900 K it is still rising at one of those limits. At 300, 600 and 900 K its coefficient is under 100 μV/K in size, so the carriers' own conduction of heat would leave a poor thermoelectric.", "The remaining notes are on the crystal's structure and ground state.", "Another structure of this formula, one built by analogy with a form of TlSbTe₂, in space group R-3m, lies 47 meV per atom below the crystal."]}, "run_times": {"this_property": ["r²SCAN single point, 2 runs (4 atoms): 8 s (81 k-points) and 52 s (2,025 k-points) on 4 vCPUs (Intel Xeon).", "r²SCAN single point with band energies, 3 runs (4 atoms, 392 k-points): from 11 s (bands at 15 k-points) to 19 s (bands at 180 k-points) on 4 vCPUs (Intel Xeon), summing to 44 s.", "r²SCAN single point with band energies (4 atoms, 392 k-points, bands at 611 k-points): 15 s on 16 vCPUs (Intel Xeon).", "r²SCAN+SOC single point with band energies, 4 runs (4 atoms, 400 k-points): from 17 s (bands at 268 k-points) to 82 s (bands at 257 k-points) on 16 vCPUs, summing to 3.1 min.", "r²SCAN+SOC single point with band energies, 14 runs (4 atoms, 400 k-points): from 77 s (bands at 234 k-points) to 3.0 min (bands at 235 k-points) on 4 vCPUs (Intel Xeon), summing to 34 min.", "BoltzTraP2, band interpolation and Boltzmann transport, 3 runs (4 atoms, 10 bands): from 3.2 min (2,754 irreducible k-points) to 5.6 min (4,042 irreducible k-points) on 16 vCPUs (AMD EPYC), summing to 13 min.", "BoltzTraP2, band interpolation and Boltzmann transport (4 atoms, 10 bands, 4,042 irreducible k-points): 2.8 min on 4 vCPUs (AMD EPYC).", "BoltzTraP2, band interpolation and search for valleys (4 atoms, 10 bands, 761 irreducible k-points): 35 s on 4 vCPUs (AMD EPYC).", "Together these used 7.1 vCPU-hours."]}}